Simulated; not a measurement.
{"material": "amorphous Sn₇₅Zn₂₅ oxide", "family": "amorphous oxide semiconductors", "design": {"base": "Sn", "second": "Zn", "second_percent": 25, "third": null, "third_percent": 0, "fourth": null, "fourth_percent": 0}, "nominal_atomic_percent": {"O": 63.64, "Sn": 27.27, "Zn": 9.09}, "method": "One cell of this glass, which learned potentials quenched from the melt and DFT then relaxed. One cell's values scatter about the glass's. Springs kept the hot anions from pairing. So fast a quench leaves more disorder than a real glass has, and the composition may really crystallise or unmix. VASP then calculated the cells in r²SCAN+rVV10 at one k-point, without spin. A cell counts as relaxed if no force is over 0.15 eV/Å. A learned potential proposes how the ions follow a strain or a field, and directions in which it slides are pinned. That can leave one cell's modulus a fifth too high. The moduli are Voigt's averages, an upper bound. Neighbours are counted within 1.32 times the cation's usual distance to its three nearest anions, and their means are over the cations. The mean bond length averages each kind of bond's median. The formation energy is from the elements' crystals and molecules, whose runs had their own cutoff and k-meshes, with no correction. The electrons' responses are plain r²SCAN's. ε∞ is from our DFT code, by perturbation theory on a 3×3×3 mesh, with the cells as VASP had relaxed them. The ions' part of κ is VASP's, with Born charges from a finite field at one k-point. The spectrum is VASP's, of independent electrons on a 3×3×3 mesh, with the empty bands raised by HSE06's shift. Tauc's line is fitted where α is 30,000 to 200,000 per cm, and no gap is given where it ends well below the cells' lowest transitions. The index is at 633 nm, from our DFT code's ε∞, with that spectrum's dispersion.", "check_against_measurements": {"summary": "Against measurements on dense films and bulk glasses of oxides and oxynitrides, this method's mean error, and its root-mean-square error in a change, were: density 1% low and 5% (45 cases); Young's modulus 18% low and 21% (29 cases); index 1% high and 3% (34 cases); dielectric constant κ 3% low and 37% (76 cases); Tauc gap 13% low and 23% (31 cases, and 1 with no value). Over amorphous materials of all sorts, they were 1% high and 2% for 50 bond lengths, and 1% high and 13% for 53 coordination numbers. No formation energy or thermal conductivity was compared. Those cases had ε∞ from VASP's finite field at one k-point, so the index and κ with our DFT code's ε∞ haven't been compared with measurements.", "properties": {"density": {"bar": "met", "least_change_taken_as_resolved": "12%"}, "Young's modulus": {"bar": "missed, with an error in a change of 21% (23% among films), against a bar of 11% and 64% for predicting no change", "least_change_taken_as_resolved": "26%"}, "refractive index": {"bar": "missed, with an error in a change of 4.1% among films, against a bar of 3.5% and 19% for predicting no change", "least_change_taken_as_resolved": "7%"}, "dielectric constant κ": {"bar": "missed, with an error in a change of 37% (45% among films), against a bar of 15% and 90% for predicting no change", "least_change_taken_as_resolved": "57%"}, "mean bond length": {"bar": "missed, with an error in a change of 2.7% among films, against a bar of 2% and 22% for predicting no change", "least_change_taken_as_resolved": "4%"}, "mean coordination number": {"bar": "missed, with an error in a change of 13% (15% among films), against a bar of 10% and 69% for predicting no change", "least_change_taken_as_resolved": "17%"}}}, "atoms_in_the_cell": {"O": 63, "Sn": 27, "Zn": 9}, "density_g_per_cm3": 6.399, "youngs_modulus_gpa": 134.503, "mean_coordination": 5.389, "mean_bond_length_angstrom": 2.053, "formation_energy_ev_per_atom": -1.715, "static_dielectric_constant": 13.996, "refractive_index": 2.146, "bulk_modulus_gpa": 103.821, "shear_modulus_gpa": 52.373, "electronic_dielectric_constant": 4.329, "hse06_gap_between_levels_at_gamma_ev": 2.038, "failures": [], "structure_from_the_learned_potential": {"cubic_cell_side_angstrom": 10.781, "positions_angstrom": {"O": [[0.819, 4.915, 0.316], [1.89, 2.251, 9.742], [0.311, 4.11, 7.765], [2.54, 4.254, 5.684], [4.783, 6.334, 6.499], [5.31, 0.003, 3.273], [9.06, 8.01, 3.858], [7.832, 0.304, 10.774], [10.295, 5.718, 2.573], [8.079, 4.693, 3.881], [8.572, 1.849, 4.904], [3.937, 7.519, 8.728], [2.179, 10.57, 4.155], [6.08, 3.813, 1.203], [4.832, 7.368, 4.213], [10.384, 6.981, 5.863], [9.232, 3.13, 10.353], [8.237, 3.286, 7.406], [2.295, 7.127, 5.839], [10.717, 10.6, 1.969], [9.452, 6.06, 8.462], [3.499, 4.659, 9.446], [5.651, 1.544, 5.967], [6.921, 5.668, 8.266], [2.813, 0.813, 1.469], [5.556, 8.644, 0.662], [10.682, 1.221, 7.146], [7.37, 0.481, 7.907], [0.926, 8.164, 2.951], [3.442, 3.375, 1.456], [4.978, 3.666, 7.338], [0.474, 2.938, 2.241], [10.363, 10.321, 9.805], [4.856, 0.926, 8.572], [0.437, 2.04, 4.634], [4.298, 9.328, 6.258], [2.167, 8.909, 0.435], [7.694, 6.902, 5.815], [8.347, 5.457, 0.265], [3.151, 2.375, 3.936], [8.667, 2.673, 2.026], [1.238, 7.428, 8.495], [1.24, 9.372, 6.448], [6.032, 2.448, 3.424], [2.152, 5.495, 3.346], [7.926, 8.606, 1.537], [7.981, 0.166, 2.842], [3.546, 8.938, 2.687], [6.707, 3.182, 9.553], [10.205, 10.411, 4.576], [10.627, 7.721, 0.614], [10.449, 4.379, 5.044], [7.968, 8.222, 9.71], [6.962, 9.738, 5.288], [2.726, 1.462, 6.61], [6.115, 6.257, 2.094], [5.52, 6.143, 10.315], [2.432, 9.927, 8.789], [6.337, 8.395, 7.653], [9.114, 9.049, 7.441], [5.692, 1.165, 0.93], [3.268, 6.481, 1.067], [4.858, 4.497, 4.412]], "Sn": [[6.603, 10.195, 1.477], [9.976, 2.912, 6.416], [0.759, 8.801, 9.811], [2.746, 8.397, 7.364], [6.365, 4.465, 3.105], [1.273, 6.47, 1.665], [1.391, 3.713, 4.0], [1.954, 9.953, 2.22], [9.747, 1.256, 3.287], [6.382, 2.249, 7.807], [4.895, 5.684, 8.347], [4.367, 1.759, 2.39], [5.942, 7.938, 5.745], [4.362, 4.813, 0.494], [1.032, 0.393, 5.704], [8.56, 10.154, 9.076], [7.383, 2.287, 0.454], [4.051, 2.869, 5.686], [2.873, 1.059, 8.573], [9.266, 6.09, 4.506], [3.537, 5.929, 4.921], [9.803, 8.77, 2.208], [7.113, 7.081, 0.43], [8.08, 7.343, 7.813], [9.85, 4.239, 1.229], [6.849, 0.835, 4.46], [8.379, 4.497, 9.097]], "Zn": [[5.656, 10.208, 7.539], [8.912, 9.294, 5.488], [0.843, 8.152, 4.944], [0.319, 6.012, 7.354], [3.839, 8.137, 10.529], [1.51, 4.135, 9.265], [3.936, 9.741, 4.387], [4.662, 7.525, 2.273], [1.785, 2.376, 0.872]]}}, "structure_relaxed_by_dft": {"cubic_cell_side_angstrom": 10.761, "positions_angstrom": {"O": [[0.816, 4.905, 0.319], [1.869, 2.249, 9.728], [0.31, 4.08, 7.738], [2.535, 4.25, 5.685], [4.781, 6.322, 6.488], [5.303, 10.751, 3.259], [9.009, 7.989, 3.839], [7.809, 0.309, 10.738], [10.269, 5.709, 2.571], [8.062, 4.669, 3.89], [8.559, 1.853, 4.893], [3.94, 7.5, 8.716], [2.188, 10.572, 4.148], [6.054, 3.815, 1.195], [4.829, 7.353, 4.208], [10.366, 6.967, 5.848], [9.223, 3.117, 10.326], [8.211, 3.278, 7.38], [2.287, 7.095, 5.85], [10.696, 10.598, 1.953], [9.464, 6.044, 8.453], [3.479, 4.648, 9.413], [5.635, 1.541, 5.952], [6.925, 5.661, 8.252], [2.804, 0.804, 1.458], [5.545, 8.637, 0.639], [10.631, 1.195, 7.134], [7.359, 0.489, 7.889], [0.92, 8.152, 2.952], [3.418, 3.362, 1.456], [4.97, 3.668, 7.327], [0.453, 2.926, 2.245], [10.352, 10.308, 9.795], [4.841, 0.937, 8.568], [0.439, 2.035, 4.631], [4.292, 9.305, 6.257], [2.152, 8.882, 0.44], [7.681, 6.876, 5.808], [8.34, 5.445, 0.259], [3.14, 2.377, 3.929], [8.63, 2.68, 2.021], [1.24, 7.397, 8.482], [1.243, 9.349, 6.433], [6.02, 2.439, 3.413], [2.146, 5.488, 3.34], [7.913, 8.608, 1.52], [7.969, 0.175, 2.827], [3.536, 8.909, 2.681], [6.687, 3.181, 9.534], [10.188, 10.388, 4.543], [10.592, 7.704, 0.619], [10.424, 4.372, 5.032], [7.973, 8.206, 9.688], [6.953, 9.717, 5.272], [2.709, 1.47, 6.606], [6.163, 6.271, 2.116], [5.515, 6.116, 10.299], [2.425, 9.904, 8.779], [6.341, 8.376, 7.648], [9.122, 9.037, 7.425], [5.668, 1.165, 0.919], [3.263, 6.462, 1.068], [4.85, 4.487, 4.398]], "Sn": [[6.582, 10.18, 1.472], [9.946, 2.893, 6.393], [0.747, 8.769, 9.797], [2.746, 8.375, 7.358], [6.356, 4.453, 3.093], [1.269, 6.467, 1.665], [1.389, 3.709, 3.999], [1.947, 9.934, 2.223], [9.73, 1.271, 3.266], [6.367, 2.248, 7.788], [4.901, 5.672, 8.333], [4.349, 1.75, 2.385], [5.938, 7.927, 5.741], [4.332, 4.795, 0.481], [1.024, 0.387, 5.695], [8.553, 10.144, 9.048], [7.358, 2.284, 0.448], [4.043, 2.866, 5.678], [2.859, 1.059, 8.565], [9.242, 6.08, 4.494], [3.535, 5.92, 4.911], [9.778, 8.776, 2.217], [7.107, 7.07, 0.425], [8.094, 7.325, 7.796], [9.822, 4.237, 1.226], [6.837, 0.833, 4.452], [8.379, 4.483, 9.071]], "Zn": [[5.637, 10.181, 7.559], [8.901, 9.277, 5.474], [0.856, 8.124, 4.935], [0.345, 5.988, 7.321], [3.832, 8.143, 10.51], [1.49, 4.135, 9.255], [3.932, 9.718, 4.386], [4.673, 7.508, 2.268], [1.761, 2.363, 0.875]]}}, "run_times": ["r²SCAN response to a field in our DFT code, 4 runs (99 atoms): 29 to 31 s each on one H100."]}